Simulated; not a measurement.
{"formula": "Ag2Ta3TeS6", "space_group": "Amm2", "property": "Bader charges", "method": {"name": "r²SCAN, with Bader's analysis of the density", "program": "our DFT code", "known_error": "In our tests on over 100 crystals, our DFT code's and VASP's mean charges of an element differed by 0.01 e in the median, and by about 0.3 e at most, in perchlorates, where our DFT code's match a calculation with all the electrons."}, "notes": ["A Bader charge is not an oxidation state: in a salt it's usually smaller, and in an alloy it also counts how the atoms share the space.", "Our own script averages the atoms' charges, and gives any maximum of the density on a bond between two like atoms of a non-metal or metalloid to those atoms.", "Electrons between the atoms, as in an electride, count as an atom's unless the density has a maximum there.", "The values leave out spin–orbit coupling."], "values": {"mean_charges_e": {"Ag": 0.36, "Ta": 1.7, "Te": 0.12, "S": -0.99}, "mean_basin_volumes_Å3": {"Ag": 21.4, "Ta": 12.9, "Te": 30.6, "S": 20.5}}, "structure": {"cell": {"a": 8.273, "b": 9.919, "c": 5.74}, "sites": [["Ag", "4d", 0, 0.1746, 0], ["Ta", "2b", 0.5, 0, 0.0987], ["Ta", "4e", 0.5, 0.1691, 0.6068], ["Te", "2a", 0, 0, 0.4316], ["S", "4c", 0.3181, 0, 0.436], ["S", "8f", 0.309, 0.1668, 0.9381]], "relaxed_in": "r²SCAN", "starting_structure": "a calculated one, made by putting other elements into a structure from the Materials Project or the Crystallography Open Database and relaxing it with the learned potential PET-OMat"}, "ground_state": {"method": "r²SCAN", "program": "our DFT code", "energy_above_hull_meV_per_atom": 0, "magnetic_order": "none"}, "notes_on_the_results": {"notes": ["The remaining notes are on the crystal's structure and ground state.", "The ground state's Fermi level lies about 0.5 eV below a gap of about 0.5 eV, with 1 hole between them for every 12 atoms."]}, "run_times": {"this_property": ["Our DFT code, r²SCAN single point with Bader charges (12 atoms, 360 k-points): 57 s on 4 vCPUs (AMD EPYC)."]}}